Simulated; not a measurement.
{"formula": "C15H13FN2O3", "space_group": "P-1", "property": "Bader charges", "method": {"name": "r²SCAN+rVV10, with Bader's analysis of the density", "program": "our DFT code", "known_error": "In our tests on over 100 crystals, our DFT code's and VASP's mean charges of an element differed by 0.01 e in the median, and by about 0.3 e at most, in perchlorates, where our DFT code's match a calculation with all the electrons."}, "notes": ["Sites are numbered by element in the order of the structure's list, and are given only where an element's atoms differ by 0.05 e or more.", "A Bader charge is not an oxidation state: in a salt it's usually smaller, and in an alloy it also counts how the atoms share the space.", "Our own script averages the atoms' charges, and gives any maximum of the density on a bond between two like atoms of a non-metal or metalloid to those atoms.", "The remaining notes are on the crystal's structure and ground state.", "In a crystal of molecules, the gap in r²SCAN+rVV10 was typically 35 to 45% narrower than by G₀W₀ in our tests."], "values": {"mean_charges_e": {"C": 0.26, "H": 0.18, "O": -1.25, "N": -0.9, "F": -0.7}, "charges_of_unlike_sites_e": {"C1": -0.03, "C2": 0.02, "C3": -0.02, "C4": 0.46, "C5": 0.54, "C6": -0.03, "C7": -0.01, "C8": 0.01, "C9": 1.51, "C10": -0.02, "C11": -0.01, "C12": -0.01, "C13": -0.02, "C14": 1.48, "C15": -0.01, "H1": 0.11, "H2": 0.08, "H3": 0.53, "H4": 0.04, "H5": 0.66, "H6": 0.09, "H7": 0.1, "H8": 0.03, "H9": 0.09, "H10": 0.03, "H11": 0.02, "H12": 0.55, "H13": 0.07}, "mean_basin_volumes_Å3": {"C": 9.5, "H": 5.5, "O": 16.4, "N": 11.8, "F": 16.3}}, "structure": {"cell": {"a": 6.969, "b": 7.138, "c": 13.359, "alpha": 101, "beta": 96.38, "gamma": 107.74}, "sites": [["C", "2i", 0.0125, 0.3448, 0.2352], ["C", "2i", 0.0251, 0.9022, 0.2274], ["C", "2i", 0.0258, 0.4839, 0.327], ["C", "2i", 0.0405, 0.7792, 0.1376], ["C", "2i", 0.1403, 0.4444, 0.6632], ["C", "2i", 0.1588, 0.7277, 0.8426], ["C", "2i", 0.1966, 0.9915, 0.3051], ["C", "2i", 0.2179, 0.7372, 0.1225], ["C", "2i", 0.2185, 0.5499, 0.4033], ["C", "2i", 0.3126, 0.5181, 0.7414], ["C", "2i", 0.3252, 0.6602, 0.8312], ["C", "2i", 0.3794, 0.9556, 0.2922], ["C", "2i", 0.388, 0.8266, 0.2011], ["C", "2i", 0.435, 0.9553, 0.6268], ["C", "2i", 0.4852, 0.2656, 0.0873], ["H", "2i", 0.1179, 0.0732, 0.7625], ["H", "2i", 0.1436, 0.2963, 0.2267], ["H", "2i", 0.1337, 0.7714, 0.4949], ["H", "2i", 0.1632, 0.8364, 0.9126], ["H", "2i", 0.2259, 0.2297, 0.593], ["H", "2i", 0.1849, 0.0868, 0.3761], ["H", "2i", 0.2198, 0.6361, 0.0514], ["H", "2i", 0.3527, 0.1805, 0.1163], ["H", "2i", 0.4402, 0.4648, 0.7297], ["H", "2i", 0.4494, 0.3924, 0.0652], ["H", "2i", 0.4993, 0.833, 0.9822], ["H", "2i", 0.4981, 0.3092, 0.4334], ["H", "2i", 0.53, 0.7984, 0.1921], ["O", "2i", 0.1314, 0.3029, 0.5778], ["O", "2i", 0.2972, 0.0321, 0.6205], ["O", "2i", 0.3551, 0.4739, 0.3928], ["N", "2i", 0.2399, 0.7014, 0.4858], ["N", "2i", 0.4173, 0.7837, 0.5578], ["F", "2i", 0.1259, 0.3047, 0.9387]], "relaxed_in": "r²SCAN+rVV10", "starting_structure": "a measured one from the Crystallography Open Database"}, "ground_state": {"method": "r²SCAN+rVV10", "program": "our DFT code", "energy_above_hull_meV_per_atom": 235, "magnetic_order": "none"}, "notes_on_the_results": {"notes": ["The remaining notes are on the crystal's structure and ground state.", "Its volume ends 6% smaller than in the measured structure from which it began. The calculation leaves out thermal and zero-point expansion."]}, "run_times": {"this_property": ["Our DFT code, r²SCAN+rVV10 single point with Bader charges (68 atoms, 80 k-points): 83 s on 16 vCPUs (Intel Xeon)."]}}